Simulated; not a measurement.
{"formula": "CsTl2NbO4", "space_group": "Pmn2_1", "property": "electric field gradients and quadrupole couplings", "method": {"name": "r²SCAN+rVV10", "program": "dft", "known_error": "In our tests on 74 crystals, 83 quadrupole couplings of various elements lay typically 10% from the measured ones, and within 25% four times in five, though small ones can be far off."}, "notes": ["The gradients are for atoms at rest. Vzz is the tensor's principal value of largest size. A coupling is the size of eQVzz/h, for the isotope's tabulated quadrupole moment Q (Stone, IAEA, INDC(NDS)-0833, 2021). A site's number counts its element's sites in the structure's order.", "Spin–orbit coupling is left out, which can move the gradients at and beside Tl. In our tests it moved some heavy elements' by next to nothing, and Bi's in Bi₂Se₃ by over half.", "We haven't compared a gradient at Tl with measurement, so the known error doesn't cover it.", "The remaining notes are on the crystal's structure and ground state.", "The gap in r²SCAN+rVV10 is typically 20 to 30% too narrow, by our tests."], "caution": "Some of these results are doubtful; see the notes after them.", "values": {"sites": {"Cs": {"Vzz_1e21_V_per_m2": 6.27, "asymmetry": 0.83, "isotope": "133Cs", "quadrupole_coupling_size_MHz": 0.52, "highest_NQR_line_MHz": 0.103}, "Tl": {"Vzz_1e21_V_per_m2": -7.54, "asymmetry": 0.31}, "Nb": {"Vzz_1e21_V_per_m2": 4.15, "asymmetry": 0.45, "Vzz_axis": "towards a neighbouring O", "isotope": "93Nb", "quadrupole_coupling_size_MHz": 32.1, "highest_NQR_line_MHz": 5.27}, "O1": {"Vzz_1e21_V_per_m2": 2.46, "asymmetry": 0.77, "isotope": "17O", "quadrupole_coupling_size_MHz": 1.53, "highest_NQR_line_MHz": 0.419}, "O2": {"Vzz_1e21_V_per_m2": -1.18, "asymmetry": 0.22, "isotope": "17O", "quadrupole_coupling_size_MHz": 0.731, "highest_NQR_line_MHz": 0.217}, "O3": {"Vzz_1e21_V_per_m2": -1.55, "asymmetry": 0.87, "isotope": "17O", "quadrupole_coupling_size_MHz": 0.958, "highest_NQR_line_MHz": 0.259}}}, "structure": {"cell": {"a": 8.175, "b": 7.998, "c": 5.716}, "sites": [["Cs", "2a", 0, 0.1031, 0], ["Tl", "4b", 0.2181, 0.3334, 0.4877], ["Nb", "2a", 0, 0.7438, 0.4563], ["O", "2a", 0, 0.719, 0.1297], ["O", "2a", 0, 0.9653, 0.5177], ["O", "4b", 0.1924, 0.6457, 0.5701]], "relaxed_in": "r²SCAN+rVV10", "starting_structure": "a calculated one from the Alexandria database"}, "ground_state": {"method": "r²SCAN+rVV10", "program": "dft", "energy_above_hull_meV_per_atom": 70, "magnetic_order": "none"}, "notes_on_the_results": {"notes": ["By Löwdin's projections, Nb's d orbitals hold 3.23 electrons, and dxy + dx²−y² − (dxz + dyz)/2 − dz² is +0.06, with z along the axis of Vzz. These counts move charge from anions to cations, so they compare only between sites with like neighbours, and to about 0.03 electron. A positive imbalance makes Vzz more positive, but uneven p orbitals, which aren't counted, often outweigh it.", "Where the asymmetry is near 1, Vzz's sign and axis say little."]}, "run_times": {"this_property": ["r²SCAN+rVV10 single point with electric field gradients (16 atoms, 120 k-points): 10 s on 16 vCPUs (AMD EPYC).", "r²SCAN+rVV10 single point (16 atoms, 120 k-points): 16 s on 16 vCPUs (AMD EPYC).", "Together these used 6.9 vCPU-minutes."]}}